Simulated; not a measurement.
{"formula": "Y5CoTe4", "space_group": "I4/m", "property": "altermagnetism and spin splitting", "method": {"name": "r²SCAN+rVV10", "program": "dft", "known_error": "Its classing of a given order agreed with a second analysis for all 137 antiferromagnets in our tests, so it is as sure as the calculated order and structure."}, "notes": ["These values belong to the calculated collinear order, which may well not be the real one, and another order would have others.", "The values leave out spin–orbit coupling.", "The remaining notes are on the crystal's structure and ground state.", "r²SCAN+rVV10 can choose the wrong magnetic order, or give one to a crystal that really has none."], "caution": "The crystal's structure or ground state is in some doubt; see the notes after the results.", "structure": {"cell": {"a": 9.651, "c": 6.088}, "sites": [["Y", "2a", 0, 0, 0], ["Y", "8h", 0.2475, 0.4113, 0], ["Co", "2b", 0, 0, 0.5], ["Te", "8h", 0.0902, 0.6911, 0]], "relaxed_in": "r²SCAN+rVV10", "starting_structure": "a calculated one from the Alexandria database"}, "values": {"is_altermagnet": false, "largest_spin_moment_within_a_sphere_μB": 0.98}, "ground_state": {"method": "r²SCAN+rVV10", "program": "dft", "energy_above_hull_meV_per_atom": 41, "magnetic_order": "antiferromagnetic"}, "notes_on_the_results": {"notes": ["In the calculated order, spins are opposed in all of the Co–Co pairs at 6.09 Å and in half at 7.47 Å. The real crystal's pattern can be another.", "It isn't an altermagnet, since a translation takes one spin's atoms to the other's, which makes the two spins' bands the same at every k-point. None of the orders that were searched is one.", "The remaining notes are on the crystal's structure and ground state.", "The ground state's band edges weren't searched for again with spin–orbit coupling, so its gap with that may be too wide.", "Calculated moments can open a gap as narrow as this crystal's in one that is really a metal, as r²SCAN's do in TaSe₂, though a real gap may also be wider."]}}